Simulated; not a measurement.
{"material": "amorphous Hf₀.₇La₀.₃O₁.₅₉N₀.₁₈ on 4H-SiC", "family": "amorphous insulators on GaN and silicon carbide", "design": {"channel": "4H-SiC", "host": "Hf", "guest": "La", "share": 0.3, "nitrogen": 0.1}, "what": "one periodic stack of amorphous Hf₀.₇La₀.₃O₁.₅₉N₀.₁₈ and 4H-SiC(0001), with two interfaces", "formula": "Hf23La10C120H24N6O64Si120", "method": "Quenched from the melt with the learned potential PET-MAD, and partly relaxed in r²SCAN with the channel's inner planes held. The barriers use this stack's line-up, HSE06 edges for the channel, and dielectric-dependent PBE0 edges for the vibrating glass. The channel is two mirrored halves, whose backs are capped with hydrogen and face each other across a gap.", "check_against_measurements": {"summary": "Barriers for holes were compared with 18 photoemission values from three groups, mostly of simple oxides on GaN. A change of insulator within one group's values was 0.63 eV off, against 1.03 eV for predicting no change, but among the metal oxides alone it was hardly better than predicting no change. Barriers for electrons failed the same check (1.6 eV off, no better than no change), and oxynitrides, the interface's own dipole and the other properties are unchecked.", "properties": {"barrier for holes": {"bar": "missed, with an error in a change of 0.63 eV, where 0.5 was allowed and predicting no change gives 1.03", "least_change_taken_as_resolved": "0.65 eV"}}, "failed": {"barrier for electrons": "an error in a change of 1.63 eV, against a bar of 0.50 and 1.60 for predicting no change"}}, "known_limit": "Against 12 measured cases on GaN and SiC, ten of this method's conduction edges were within about 0.8 eV, as often high as low. MgO's was about 3 eV too low, and that of an oxide of Al and Ti 1.5 eV too high. So a change in the barrier for electrons between insulators was no better than predicting none.", "caveats": ["By our own rule, a cell is partly crystallised if its cations' strongest Bragg peak is over half a perfect crystal's. Glassy ones have 0.15 to 0.4 of it, and some lie between.", "The hybrid's gaps of these glasses can miss those of real films by about 2 eV either way. Silica's is 9.9 eV against a measured 8.9 (Afanas'ev and Stesmans, 2000), and MgO's barriers on GaN are 2.3 eV for holes and 0.1 for electrons, against a measured 1.2 and 2.8 (Supardan and colleagues, 2019)."], "against_photoemission": "This very pair wasn't compared. In the check's HfO₂ on 4H-SiC, the insulator's conduction edge over the channel's valence edge is 0.23 eV above one group's measured value, and the barrier for holes is 0.57 eV above one group's measured value. Nitrogen moves the valence edge, and this design may miss by another amount.", "quench_ps": 13.8, "partly_crystallised": false, "strongest_bragg_peak_of_the_cations": 0.264, "barriers_ev": {"electrons": -0.117, "holes": 2.072}, "r2scan_gap_at_one_k_point_ev": 2.313, "largest_force_left_ev_angstrom": 0.1, "structure_from_learned_potential": {"lattice_angstrom": [[9.228, 5.328, 0.0], [-9.228, 5.328, 0.0], [0.0, 0.0, 44.44]], "sites_fractional": [["Si", 0.0052, 0.5025, 0.6204], ["Si", 0.165, 0.8357, 0.6146], ["Si", 0.0019, 0.9991, 0.6168], ["Si", 0.1712, 0.3343, 0.6195], ["Si", 0.3373, 0.6742, 0.6169], ["Si", 0.3381, 0.1695, 0.6175], ["Si", 0.5016, 0.5029, 0.6177], ["Si", 0.6758, 0.8413, 0.6154], ["Si", 0.5026, 0.0019, 0.616], ["Si", 0.6709, 0.3351, 0.6166], ["Si", 0.8338, 0.6649, 0.6161], ["Si", 0.8339, 0.169, 0.6158], ["C", 0.1684, 0.6688, 0.603], ["C", 0.3355, 0.0026, 0.6025], ["C", 0.17, 0.168, 0.604], ["C", 0.3344, 0.5028, 0.6042], ["C", 0.5048, 0.8369, 0.6022], ["C", 0.5028, 0.3369, 0.6032], ["C", 0.6674, 0.6677, 0.6029], ["C", 0.8403, 0.0052, 0.6016], ["C", 0.6668, 0.1675, 0.6017], ["C", 0.8383, 0.5006, 0.6033], ["C", 0.9985, 0.8334, 0.6015], ["C", 0.0057, 0.3367, 0.6043], ["Si", 0.1663, 0.6662, 0.5604], ["Si", 0.3339, 0.0009, 0.5599], ["Si", 0.167, 0.1671, 0.5607], ["Si", 0.333, 0.5001, 0.5608], ["Si", 0.5007, 0.834, 0.5599], ["Si", 0.5004, 0.3341, 0.5604], ["Si", 0.6663, 0.6662, 0.5602], ["Si", 0.8348, 0.001, 0.5597], ["Si", 0.6665, 0.1667, 0.5597], ["Si", 0.8348, 0.4999, 0.5605], ["Si", 0.9993, 0.8333, 0.5596], ["Si", 0.0017, 0.3345, 0.561], ["C", 0.1667, 0.5, 0.546], ["C", 0.3333, 0.8333, 0.546], ["C", 0.1667, 1.0, 0.546], ["C", 0.3333, 0.3333, 0.546], ["C", 0.5, 0.6667, 0.546], ["C", 0.5, 0.1667, 0.546], ["C", 0.6667, 0.5, 0.546], ["C", 0.8333, 0.8333, 0.546], ["C", 0.6667, 1.0, 0.546], ["C", 0.8333, 0.3333, 0.546], ["C", 0.0, 0.6667, 0.546], ["C", 0.0, 0.1667, 0.546], ["Si", 0.1667, 0.5, 0.5033], ["Si", 0.3333, 0.8333, 0.5033], ["Si", 0.1667, 1.0, 0.5033], ["Si", 0.3333, 0.3333, 0.5033], ["Si", 0.5, 0.6667, 0.5033], ["Si", 0.5, 0.1667, 0.5033], ["Si", 0.6667, 0.5, 0.5033], ["Si", 0.8333, 0.8333, 0.5033], ["Si", 0.6667, 1.0, 0.5033], ["Si", 0.8333, 0.3333, 0.5033], ["Si", 0.0, 0.6667, 0.5033], ["Si", 0.0, 0.1667, 0.5033], ["C", 0.1667, 0.6667, 0.4892], ["C", 0.3333, 0.0, 0.4892], ["C", 0.1667, 0.1667, 0.4892], ["C", 0.3333, 0.5, 0.4892], ["C", 0.5, 0.8333, 0.4892], ["C", 0.5, 0.3333, 0.4892], ["C", 0.6667, 0.6667, 0.4892], ["C", 0.8333, 0.0, 0.4892], ["C", 0.6667, 0.1667, 0.4892], ["C", 0.8333, 0.5, 0.4892], ["C", 0.0, 0.8333, 0.4892], ["C", 0.0, 0.3333, 0.4892], ["Si", 0.1667, 0.6667, 0.4467], ["Si", 0.3333, 0.0, 0.4467], ["Si", 0.1667, 0.1667, 0.4467], ["Si", 0.3333, 0.5, 0.4467], ["Si", 0.5, 0.8333, 0.4467], ["Si", 0.5, 0.3333, 0.4467], ["Si", 0.6667, 0.6667, 0.4467], ["Si", 0.8333, 0.0, 0.4467], ["Si", 0.6667, 0.1667, 0.4467], ["Si", 0.8333, 0.5, 0.4467], ["Si", 0.0, 0.8333, 0.4467], ["Si", 0.0, 0.3333, 0.4467], ["C", 1.0, 0.5, 0.4326], ["C", 0.1667, 0.8333, 0.4326], ["C", 0.0, 0.0, 0.4326], ["C", 0.1667, 0.3333, 0.4326], ["C", 0.3333, 0.6667, 0.4326], ["C", 0.3333, 0.1667, 0.4326], ["C", 0.5, 0.5, 0.4326], ["C", 0.6667, 0.8333, 0.4326], ["C", 0.5, 1.0, 0.4326], ["C", 0.6667, 0.3333, 0.4326], ["C", 0.8333, 0.6667, 0.4326], ["C", 0.8333, 0.1667, 0.4326], ["Si", 1.0, 0.5, 0.39], ["Si", 0.1667, 0.8333, 0.39], ["Si", 0.0, 0.0, 0.39], ["Si", 0.1667, 0.3333, 0.39], ["Si", 0.3333, 0.6667, 0.39], ["Si", 0.3333, 0.1667, 0.39], ["Si", 0.5, 0.5, 0.39], ["Si", 0.6667, 0.8333, 0.39], ["Si", 0.5, 1.0, 0.39], ["Si", 0.6667, 0.3333, 0.39], ["Si", 0.8333, 0.6667, 0.39], ["Si", 0.8333, 0.1667, 0.39], ["C", 0.1667, 0.6667, 0.3758], ["C", 0.3333, 0.0, 0.3758], ["C", 0.1667, 0.1667, 0.3758], ["C", 0.3333, 0.5, 0.3758], ["C", 0.5, 0.8333, 0.3758], ["C", 0.5, 0.3333, 0.3758], ["C", 0.6667, 0.6667, 0.3758], ["C", 0.8333, 0.0, 0.3758], ["C", 0.6667, 0.1667, 0.3758], ["C", 0.8333, 0.5, 0.3758], ["C", 0.0, 0.8333, 0.3758], ["C", 0.0, 0.3333, 0.3758], ["H", 0.1667, 0.6667, 0.3518], ["H", 0.3333, 0.0, 0.3518], ["H", 0.1667, 0.1667, 0.3518], ["H", 0.3333, 0.5, 0.3518], ["H", 0.5, 0.8333, 0.3518], ["H", 0.5, 0.3333, 0.3518], ["H", 0.6667, 0.6667, 0.3518], ["H", 0.8333, 0.0, 0.3518], ["H", 0.6667, 0.1667, 0.3518], ["H", 0.8333, 0.5, 0.3518], ["H", 0.0, 0.8333, 0.3518], ["H", 0.0, 0.3333, 0.3518], ["Si", 0.9992, 0.5054, 0.0007], ["Si", 0.1628, 0.8383, 0.0011], ["Si", 0.9972, 0.001, 0.9992], ["Si", 0.1622, 0.3354, 0.9989], ["Si", 0.3298, 0.672, 0.0006], ["Si", 0.3326, 0.172, 0.9991], ["Si", 0.497, 0.5066, 0.0003], ["Si", 0.6656, 0.8361, 0.9997], ["Si", 0.4995, 0.0043, 1.0], ["Si", 0.6673, 0.3362, 0.9991], ["Si", 0.8294, 0.6704, 0.999], ["Si", 0.8314, 0.1681, 0.9994], ["C", 0.1646, 0.6711, 0.0148], ["C", 0.3325, 0.0052, 0.0134], ["C", 0.1651, 0.1695, 0.0134], ["C", 0.328, 0.5029, 0.0136], ["C", 0.4986, 0.8362, 0.0142], ["C", 0.4998, 0.3372, 0.0131], ["C", 0.6652, 0.6703, 0.0143], ["C", 0.832, 0.0023, 0.0137], ["C", 0.6659, 0.1699, 0.0139], ["C", 0.8315, 0.5038, 0.0134], ["C", 0.9957, 0.8351, 0.0144], ["C", 0.9978, 0.3365, 0.0137], ["Si", 0.1663, 0.6672, 0.057], ["Si", 0.3334, 0.0013, 0.0564], ["Si", 0.1665, 0.1671, 0.0562], ["Si", 0.3321, 0.5003, 0.0564], ["Si", 0.5, 0.8337, 0.0566], ["Si", 0.5, 0.3337, 0.0562], ["Si", 0.6668, 0.6675, 0.0566], ["Si", 0.8331, 0.0003, 0.0563], ["Si", 0.6666, 0.1673, 0.0564], ["Si", 0.8328, 0.5007, 0.0563], ["Si", 0.9988, 0.8335, 0.0566], ["Si", 0.9997, 0.3337, 0.0564], ["C", 0.1667, 0.5, 0.0707], ["C", 0.3333, 0.8333, 0.0707], ["C", 0.1667, 1.0, 0.0707], ["C", 0.3333, 0.3333, 0.0707], ["C", 0.5, 0.6667, 0.0707], ["C", 0.5, 0.1667, 0.0707], ["C", 0.6667, 0.5, 0.0707], ["C", 0.8333, 0.8333, 0.0707], ["C", 0.6667, 1.0, 0.0707], ["C", 0.8333, 0.3333, 0.0707], ["C", 0.0, 0.6667, 0.0707], ["C", 0.0, 0.1667, 0.0707], ["Si", 0.1667, 0.5, 0.1133], ["Si", 0.3333, 0.8333, 0.1133], ["Si", 0.1667, 1.0, 0.1133], ["Si", 0.3333, 0.3333, 0.1133], ["Si", 0.5, 0.6667, 0.1133], ["Si", 0.5, 0.1667, 0.1133], ["Si", 0.6667, 0.5, 0.1133], ["Si", 0.8333, 0.8333, 0.1133], ["Si", 0.6667, 1.0, 0.1133], ["Si", 0.8333, 0.3333, 0.1133], ["Si", 0.0, 0.6667, 0.1133], ["Si", 0.0, 0.1667, 0.1133], ["C", 0.1667, 0.6667, 0.1275], ["C", 0.3333, 0.0, 0.1275], ["C", 0.1667, 0.1667, 0.1275], ["C", 0.3333, 0.5, 0.1275], ["C", 0.5, 0.8333, 0.1275], ["C", 0.5, 0.3333, 0.1275], ["C", 0.6667, 0.6667, 0.1275], ["C", 0.8333, 0.0, 0.1275], ["C", 0.6667, 0.1667, 0.1275], ["C", 0.8333, 0.5, 0.1275], ["C", 0.0, 0.8333, 0.1275], ["C", 0.0, 0.3333, 0.1275], ["Si", 0.1667, 0.6667, 0.17], ["Si", 0.3333, 0.0, 0.17], ["Si", 0.1667, 0.1667, 0.17], ["Si", 0.3333, 0.5, 0.17], ["Si", 0.5, 0.8333, 0.17], ["Si", 0.5, 0.3333, 0.17], ["Si", 0.6667, 0.6667, 0.17], ["Si", 0.8333, 0.0, 0.17], ["Si", 0.6667, 0.1667, 0.17], ["Si", 0.8333, 0.5, 0.17], ["Si", 0.0, 0.8333, 0.17], ["Si", 0.0, 0.3333, 0.17], ["C", 1.0, 0.5, 0.184], ["C", 0.1667, 0.8333, 0.184], ["C", 0.0, 0.0, 0.184], ["C", 0.1667, 0.3333, 0.184], ["C", 0.3333, 0.6667, 0.184], ["C", 0.3333, 0.1667, 0.184], ["C", 0.5, 0.5, 0.184], ["C", 0.6667, 0.8333, 0.184], ["C", 0.5, 1.0, 0.184], ["C", 0.6667, 0.3333, 0.184], ["C", 0.8333, 0.6667, 0.184], ["C", 0.8333, 0.1667, 0.184], ["Si", 1.0, 0.5, 0.2266], ["Si", 0.1667, 0.8333, 0.2266], ["Si", 0.0, 0.0, 0.2266], ["Si", 0.1667, 0.3333, 0.2266], ["Si", 0.3333, 0.6667, 0.2266], ["Si", 0.3333, 0.1667, 0.2266], ["Si", 0.5, 0.5, 0.2266], ["Si", 0.6667, 0.8333, 0.2266], ["Si", 0.5, 1.0, 0.2266], ["Si", 0.6667, 0.3333, 0.2266], ["Si", 0.8333, 0.6667, 0.2266], ["Si", 0.8333, 0.1667, 0.2266], ["C", 0.1667, 0.6667, 0.2408], ["C", 0.3333, 0.0, 0.2408], ["C", 0.1667, 0.1667, 0.2408], ["C", 0.3333, 0.5, 0.2408], ["C", 0.5, 0.8333, 0.2408], ["C", 0.5, 0.3333, 0.2408], ["C", 0.6667, 0.6667, 0.2408], ["C", 0.8333, 0.0, 0.2408], ["C", 0.6667, 0.1667, 0.2408], ["C", 0.8333, 0.5, 0.2408], ["C", 0.0, 0.8333, 0.2408], ["C", 0.0, 0.3333, 0.2408], ["H", 0.1667, 0.6667, 0.2649], ["H", 0.3333, 0.0, 0.2649], ["H", 0.1667, 0.1667, 0.2649], ["H", 0.3333, 0.5, 0.2649], ["H", 0.5, 0.8333, 0.2649], ["H", 0.5, 0.3333, 0.2649], ["H", 0.6667, 0.6667, 0.2649], ["H", 0.8333, 0.0, 0.2649], ["H", 0.6667, 0.1667, 0.2649], ["H", 0.8333, 0.5, 0.2649], ["H", 0.0, 0.8333, 0.2649], ["H", 0.0, 0.3333, 0.2649], ["O", 0.8453, 0.054, 0.7669], ["La", 0.6273, 0.9548, 0.808], ["La", 0.5416, 0.4065, 0.9297], ["O", 0.3228, 0.8411, 0.9106], ["Hf", 0.9622, 0.8109, 0.682], ["Hf", 0.6466, 0.3214, 0.8599], ["N", 0.9994, 0.9983, 0.9604], ["Hf", 0.8657, 0.5579, 0.7876], ["O", 0.1525, 0.8344, 0.9646], ["O", 0.9569, 0.9494, 0.7154], ["O", 0.314, 0.0402, 0.7881], ["Hf", 0.6283, 0.4915, 0.7359], ["O", 0.2622, 0.973, 0.8527], ["O", 0.1077, 0.0791, 0.8316], ["O", 0.5706, 0.124, 0.838], ["O", 0.8222, 0.1658, 0.6517], ["O", 0.0247, 0.9257, 0.7753], ["O", 0.4627, 0.1848, 0.8888], ["O", 0.4464, 0.2969, 0.8364], ["O", 0.3495, 0.1802, 0.655], ["Hf", 0.3908, 0.6489, 0.75], ["O", 0.4935, 0.5166, 0.9644], ["O", 0.9558, 0.7979, 0.8426], ["O", 0.2206, 0.2128, 0.718], ["O", 0.0178, 0.3095, 0.7337], ["O", 0.513, 0.3593, 0.772], ["O", 0.3487, 0.6998, 0.6536], ["O", 0.7793, 0.8229, 0.8959], ["O", 0.4372, 0.5718, 0.8561], ["Hf", 0.5082, 0.8485, 0.9387], ["O", 0.0158, 0.359, 0.7992], ["O", 0.3163, 0.4809, 0.7848], ["Hf", 0.1282, 0.915, 0.8138], ["N", 0.0778, 0.0382, 0.8967], ["O", 0.8231, 0.678, 0.9618], ["O", 0.019, 0.5081, 0.6571], ["O", 0.1464, 0.5324, 0.8473], ["N", 0.7369, 0.1656, 0.7101], ["Hf", 0.2694, 0.4931, 0.8855], ["La", 0.0364, 0.5281, 0.7096], ["La", 0.8533, 0.3298, 0.9299], ["O", 0.8347, 0.6653, 0.6529], ["O", 0.0739, 0.6899, 0.8059], ["La", 0.5595, 0.7162, 0.6862], ["O", 0.6014, 0.9589, 0.8998], ["O", 0.7297, 0.4678, 0.8933], ["O", 0.1522, 0.3235, 0.9616], ["O", 0.849, 0.3318, 0.8687], ["O", 0.832, 0.1731, 0.9629], ["O", 0.3456, 0.712, 0.7106], ["Hf", 0.3573, 0.3244, 0.6841], ["O", 0.462, 0.8425, 0.8503], ["O", 0.6957, 0.8576, 0.6516], ["La", 0.1297, 0.2473, 0.7685], ["O", 0.0113, 0.7257, 0.9119], ["O", 0.8532, 0.084, 0.8427], ["Hf", 0.1613, 0.1681, 0.9383], ["O", 0.608, 0.7933, 0.7475], ["Hf", 0.9815, 0.2973, 0.8425], ["Hf", 0.3029, 0.8369, 0.6806], ["O", 0.5388, 0.3241, 0.7056], ["Hf", 0.2011, 0.587, 0.802], ["La", 0.9556, 0.1496, 0.6874], ["Hf", 0.577, 0.7743, 0.8746], ["Hf", 0.5046, 0.2074, 0.7995], ["O", 0.4007, 0.0162, 0.7059], ["Hf", 0.4294, 0.9783, 0.8762], ["O", 0.6312, 0.1463, 0.7784], ["N", 0.1078, 0.779, 0.7068], ["Hf", 0.8233, 0.8494, 0.7512], ["O", 0.154, 0.3018, 0.8606], ["O", 0.4515, 0.5117, 0.7237], ["O", 0.4433, 0.6591, 0.9096], ["O", 0.3237, 0.69, 0.9631], ["O", 0.171, 0.5897, 0.7573], ["N", 0.7519, 0.647, 0.773], ["O", 0.1111, 0.5191, 0.9067], ["La", 0.5507, 0.5447, 0.8133], ["O", 0.6989, 0.8003, 0.8371], ["La", 0.2153, 0.9968, 0.7359], ["Hf", 0.9165, 0.9466, 0.8604], ["O", 0.0062, 0.5168, 0.9633], ["Hf", 0.9161, 0.8326, 0.9303], ["La", 0.9764, 0.6106, 0.8666], ["O", 0.503, 0.0002, 0.9633], ["Hf", 0.8065, 0.2194, 0.7506], ["O", 0.4908, 0.5013, 0.6557], ["O", 0.3063, 0.3312, 0.9044], ["O", 0.4906, 0.9984, 0.6537], ["O", 0.3306, 0.1826, 0.961], ["O", 0.1558, 0.8421, 0.6515], ["O", 0.1855, 0.324, 0.6575], ["Hf", 0.5893, 0.1752, 0.6844], ["O", 0.6763, 0.3395, 0.9618], ["O", 0.8217, 0.4353, 0.7498], ["N", 0.7376, 0.4493, 0.8221], ["O", 0.402, 0.7516, 0.7908], ["Hf", 0.2556, 0.1699, 0.8683], ["O", 0.6592, 0.8374, 0.9627], ["Hf", 0.1566, 0.6926, 0.9364], ["O", 0.0015, 0.9863, 0.6543], ["O", 0.7619, 0.6837, 0.7124], ["O", 0.6711, 0.3261, 0.6528]]}, "structure_after_r2scan": {"lattice_angstrom": [[9.228, 5.328, 0.0], [-9.228, 5.328, 0.0], [0.0, 0.0, 44.44]], "sites_fractional": [["Si", 0.0048, 0.5007, 0.6203], ["Si", 0.1652, 0.8331, 0.6145], ["Si", 0.0016, 0.9962, 0.6164], ["Si", 0.1701, 0.3307, 0.6196], ["Si", 0.3376, 0.6703, 0.6166], ["Si", 0.3371, 0.1658, 0.6169], ["Si", 0.5, 0.4984, 0.6175], ["Si", 0.6741, 0.8397, 0.6158], ["Si", 0.5009, 0.9981, 0.6151], ["Si", 0.6696, 0.3321, 0.6166], ["Si", 0.8322, 0.6625, 0.6161], ["Si", 0.8321, 0.1671, 0.6161], ["C", 0.1685, 0.6666, 0.6031], ["C", 0.3342, 0.9997, 0.6022], ["C", 0.1692, 0.1654, 0.6037], ["C", 0.3334, 0.4992, 0.6041], ["C", 0.5041, 0.8341, 0.6019], ["C", 0.5022, 0.3339, 0.603], ["C", 0.6662, 0.6659, 0.6032], ["C", 0.8392, 0.0034, 0.6019], ["C", 0.6659, 0.1652, 0.6016], ["C", 0.8372, 0.4986, 0.6034], ["C", 0.9981, 0.8304, 0.6016], ["C", 0.0044, 0.3342, 0.6046], ["Si", 0.1664, 0.6658, 0.5604], ["Si", 0.3336, 0.0003, 0.5597], ["Si", 0.1669, 0.1667, 0.5606], ["Si", 0.3327, 0.4994, 0.5607], ["Si", 0.5008, 0.8335, 0.5597], ["Si", 0.5004, 0.3336, 0.5603], ["Si", 0.666, 0.666, 0.5603], ["Si", 0.8346, 0.0007, 0.5598], ["Si", 0.6664, 0.1663, 0.5597], ["Si", 0.8346, 0.4995, 0.5606], ["Si", 0.9992, 0.8327, 0.5596], ["Si", 0.0015, 0.334, 0.5611], ["C", 0.1667, 0.5, 0.546], ["C", 0.3333, 0.8333, 0.546], ["C", 0.1667, 1.0, 0.546], ["C", 0.3333, 0.3333, 0.546], ["C", 0.5, 0.6667, 0.546], ["C", 0.5, 0.1667, 0.546], ["C", 0.6667, 0.5, 0.546], ["C", 0.8333, 0.8333, 0.546], ["C", 0.6667, 1.0, 0.546], ["C", 0.8333, 0.3333, 0.546], ["C", 0.0, 0.6667, 0.546], ["C", 0.0, 0.1667, 0.546], ["Si", 0.1667, 0.5, 0.5033], ["Si", 0.3333, 0.8333, 0.5033], ["Si", 0.1667, 1.0, 0.5033], ["Si", 0.3333, 0.3333, 0.5033], ["Si", 0.5, 0.6667, 0.5033], ["Si", 0.5, 0.1667, 0.5033], ["Si", 0.6667, 0.5, 0.5033], ["Si", 0.8333, 0.8333, 0.5033], ["Si", 0.6667, 1.0, 0.5033], ["Si", 0.8333, 0.3333, 0.5033], ["Si", 0.0, 0.6667, 0.5033], ["Si", 0.0, 0.1667, 0.5033], ["C", 0.1667, 0.6667, 0.4892], ["C", 0.3333, 0.0, 0.4892], ["C", 0.1667, 0.1667, 0.4892], ["C", 0.3333, 0.5, 0.4892], ["C", 0.5, 0.8333, 0.4892], ["C", 0.5, 0.3333, 0.4892], ["C", 0.6667, 0.6667, 0.4892], ["C", 0.8333, 0.0, 0.4892], ["C", 0.6667, 0.1667, 0.4892], ["C", 0.8333, 0.5, 0.4892], ["C", 0.0, 0.8333, 0.4892], ["C", 0.0, 0.3333, 0.4892], ["Si", 0.1667, 0.6667, 0.4467], ["Si", 0.3333, 0.0, 0.4467], ["Si", 0.1667, 0.1667, 0.4467], ["Si", 0.3333, 0.5, 0.4467], ["Si", 0.5, 0.8333, 0.4467], ["Si", 0.5, 0.3333, 0.4467], ["Si", 0.6667, 0.6667, 0.4467], ["Si", 0.8333, 0.0, 0.4467], ["Si", 0.6667, 0.1667, 0.4467], ["Si", 0.8333, 0.5, 0.4467], ["Si", 0.0, 0.8333, 0.4467], ["Si", 0.0, 0.3333, 0.4467], ["C", 1.0, 0.5, 0.4326], ["C", 0.1667, 0.8333, 0.4326], ["C", 0.0, 0.0, 0.4326], ["C", 0.1667, 0.3333, 0.4326], ["C", 0.3333, 0.6667, 0.4326], ["C", 0.3333, 0.1667, 0.4326], ["C", 0.5, 0.5, 0.4326], ["C", 0.6667, 0.8333, 0.4326], ["C", 0.5, 1.0, 0.4326], ["C", 0.6667, 0.3333, 0.4326], ["C", 0.8333, 0.6667, 0.4326], ["C", 0.8333, 0.1667, 0.4326], ["Si", 1.0, 0.5, 0.39], ["Si", 0.1667, 0.8333, 0.39], ["Si", 0.0, 0.0, 0.39], ["Si", 0.1667, 0.3333, 0.39], ["Si", 0.3333, 0.6667, 0.39], ["Si", 0.3333, 0.1667, 0.39], ["Si", 0.5, 0.5, 0.39], ["Si", 0.6667, 0.8333, 0.39], ["Si", 0.5, 1.0, 0.39], ["Si", 0.6667, 0.3333, 0.39], ["Si", 0.8333, 0.6667, 0.39], ["Si", 0.8333, 0.1667, 0.39], ["C", 0.1667, 0.6667, 0.3758], ["C", 0.3333, 0.0, 0.3758], ["C", 0.1667, 0.1667, 0.3758], ["C", 0.3333, 0.5, 0.3758], ["C", 0.5, 0.8333, 0.3758], ["C", 0.5, 0.3333, 0.3758], ["C", 0.6667, 0.6667, 0.3758], ["C", 0.8333, 0.0, 0.3758], ["C", 0.6667, 0.1667, 0.3758], ["C", 0.8333, 0.5, 0.3758], ["C", 0.0, 0.8333, 0.3758], ["C", 0.0, 0.3333, 0.3758], ["H", 0.1667, 0.6667, 0.3518], ["H", 0.3333, 0.0, 0.3518], ["H", 0.1667, 0.1667, 0.3518], ["H", 0.3333, 0.5, 0.3518], ["H", 0.5, 0.8333, 0.3518], ["H", 0.5, 0.3333, 0.3518], ["H", 0.6667, 0.6667, 0.3518], ["H", 0.8333, 0.0, 0.3518], ["H", 0.6667, 0.1667, 0.3518], ["H", 0.8333, 0.5, 0.3518], ["H", 0.0, 0.8333, 0.3518], ["H", 0.0, 0.3333, 0.3518], ["Si", 0.9984, 0.5012, 0.001], ["Si", 0.162, 0.8338, 0.0007], ["Si", 0.9967, 0.9969, 0.9993], ["Si", 0.1619, 0.3318, 0.999], ["Si", 0.3297, 0.668, 0.0009], ["Si", 0.3326, 0.1685, 0.9994], ["Si", 0.4975, 0.5031, 0.0003], ["Si", 0.6654, 0.8324, 0.0], ["Si", 0.499, 0.0001, 0.9997], ["Si", 0.6671, 0.3327, 0.9994], ["Si", 0.8292, 0.6667, 0.9993], ["Si", 0.8309, 0.1643, 0.9997], ["C", 0.1643, 0.6677, 0.0148], ["C", 0.3319, 0.0012, 0.0132], ["C", 0.1649, 0.1664, 0.0134], ["C", 0.3283, 0.4995, 0.0135], ["C", 0.4984, 0.833, 0.0142], ["C", 0.4997, 0.3341, 0.0132], ["C", 0.6651, 0.6671, 0.0144], ["C", 0.8318, 0.9991, 0.0138], ["C", 0.6651, 0.1661, 0.0138], ["C", 0.8313, 0.5007, 0.0136], ["C", 0.9959, 0.8318, 0.0144], ["C", 0.9975, 0.3331, 0.0138], ["Si", 0.1662, 0.6667, 0.057], ["Si", 0.3332, 0.0005, 0.0563], ["Si", 0.1663, 0.1665, 0.0562], ["Si", 0.332, 0.4997, 0.0564], ["Si", 0.4999, 0.8332, 0.0566], ["Si", 0.5, 0.3332, 0.0562], ["Si", 0.6667, 0.667, 0.0566], ["Si", 0.8331, 0.9996, 0.0564], ["Si", 0.6663, 0.1665, 0.0564], ["Si", 0.8328, 0.5002, 0.0564], ["Si", 0.9988, 0.8329, 0.0566], ["Si", 0.9997, 0.3331, 0.0564], ["C", 0.1667, 0.5, 0.0707], ["C", 0.3333, 0.8333, 0.0707], ["C", 0.1667, 1.0, 0.0707], ["C", 0.3333, 0.3333, 0.0707], ["C", 0.5, 0.6667, 0.0707], ["C", 0.5, 0.1667, 0.0707], ["C", 0.6667, 0.5, 0.0707], ["C", 0.8333, 0.8333, 0.0707], ["C", 0.6667, 1.0, 0.0707], ["C", 0.8333, 0.3333, 0.0707], ["C", 0.0, 0.6667, 0.0707], ["C", 0.0, 0.1667, 0.0707], ["Si", 0.1667, 0.5, 0.1133], ["Si", 0.3333, 0.8333, 0.1133], ["Si", 0.1667, 1.0, 0.1133], ["Si", 0.3333, 0.3333, 0.1133], ["Si", 0.5, 0.6667, 0.1133], ["Si", 0.5, 0.1667, 0.1133], ["Si", 0.6667, 0.5, 0.1133], ["Si", 0.8333, 0.8333, 0.1133], ["Si", 0.6667, 1.0, 0.1133], ["Si", 0.8333, 0.3333, 0.1133], ["Si", 0.0, 0.6667, 0.1133], ["Si", 0.0, 0.1667, 0.1133], ["C", 0.1667, 0.6667, 0.1275], ["C", 0.3333, 0.0, 0.1275], ["C", 0.1667, 0.1667, 0.1275], ["C", 0.3333, 0.5, 0.1275], ["C", 0.5, 0.8333, 0.1275], ["C", 0.5, 0.3333, 0.1275], ["C", 0.6667, 0.6667, 0.1275], ["C", 0.8333, 0.0, 0.1275], ["C", 0.6667, 0.1667, 0.1275], ["C", 0.8333, 0.5, 0.1275], ["C", 0.0, 0.8333, 0.1275], ["C", 0.0, 0.3333, 0.1275], ["Si", 0.1667, 0.6667, 0.17], ["Si", 0.3333, 0.0, 0.17], ["Si", 0.1667, 0.1667, 0.17], ["Si", 0.3333, 0.5, 0.17], ["Si", 0.5, 0.8333, 0.17], ["Si", 0.5, 0.3333, 0.17], ["Si", 0.6667, 0.6667, 0.17], ["Si", 0.8333, 0.0, 0.17], ["Si", 0.6667, 0.1667, 0.17], ["Si", 0.8333, 0.5, 0.17], ["Si", 0.0, 0.8333, 0.17], ["Si", 0.0, 0.3333, 0.17], ["C", 1.0, 0.5, 0.184], ["C", 0.1667, 0.8333, 0.184], ["C", 0.0, 0.0, 0.184], ["C", 0.1667, 0.3333, 0.184], ["C", 0.3333, 0.6667, 0.184], ["C", 0.3333, 0.1667, 0.184], ["C", 0.5, 0.5, 0.184], ["C", 0.6667, 0.8333, 0.184], ["C", 0.5, 1.0, 0.184], ["C", 0.6667, 0.3333, 0.184], ["C", 0.8333, 0.6667, 0.184], ["C", 0.8333, 0.1667, 0.184], ["Si", 1.0, 0.5, 0.2266], ["Si", 0.1667, 0.8333, 0.2266], ["Si", 0.0, 0.0, 0.2266], ["Si", 0.1667, 0.3333, 0.2266], ["Si", 0.3333, 0.6667, 0.2266], ["Si", 0.3333, 0.1667, 0.2266], ["Si", 0.5, 0.5, 0.2266], ["Si", 0.6667, 0.8333, 0.2266], ["Si", 0.5, 1.0, 0.2266], ["Si", 0.6667, 0.3333, 0.2266], ["Si", 0.8333, 0.6667, 0.2266], ["Si", 0.8333, 0.1667, 0.2266], ["C", 0.1667, 0.6667, 0.2408], ["C", 0.3333, 0.0, 0.2408], ["C", 0.1667, 0.1667, 0.2408], ["C", 0.3333, 0.5, 0.2408], ["C", 0.5, 0.8333, 0.2408], ["C", 0.5, 0.3333, 0.2408], ["C", 0.6667, 0.6667, 0.2408], ["C", 0.8333, 0.0, 0.2408], ["C", 0.6667, 0.1667, 0.2408], ["C", 0.8333, 0.5, 0.2408], ["C", 0.0, 0.8333, 0.2408], ["C", 0.0, 0.3333, 0.2408], ["H", 0.1667, 0.6667, 0.2649], ["H", 0.3333, 0.0, 0.2649], ["H", 0.1667, 0.1667, 0.2649], ["H", 0.3333, 0.5, 0.2649], ["H", 0.5, 0.8333, 0.2649], ["H", 0.5, 0.3333, 0.2649], ["H", 0.6667, 0.6667, 0.2649], ["H", 0.8333, 0.0, 0.2649], ["H", 0.6667, 0.1667, 0.2649], ["H", 0.8333, 0.5, 0.2649], ["H", 0.0, 0.8333, 0.2649], ["H", 0.0, 0.3333, 0.2649], ["O", 0.8453, 0.0371, 0.7666], ["La", 0.6268, 0.9354, 0.8083], ["La", 0.5414, 0.3981, 0.9302], ["O", 0.3213, 0.827, 0.9106], ["Hf", 0.9709, 0.8056, 0.6808], ["Hf", 0.6427, 0.3006, 0.8603], ["N", 0.0, 0.991, 0.9605], ["Hf", 0.8629, 0.5372, 0.7879], ["O", 0.15, 0.8249, 0.9641], ["O", 0.9514, 0.9323, 0.7141], ["O", 0.315, 0.0188, 0.7887], ["Hf", 0.6259, 0.4689, 0.7358], ["O", 0.2572, 0.9482, 0.8528], ["O", 0.1059, 0.0582, 0.8321], ["O", 0.57, 0.1034, 0.8383], ["O", 0.8173, 0.1653, 0.6523], ["O", 0.0277, 0.9134, 0.7745], ["O", 0.4608, 0.1658, 0.8888], ["O", 0.4434, 0.2766, 0.8364], ["O", 0.3468, 0.1711, 0.6544], ["Hf", 0.3916, 0.6306, 0.7495], ["O", 0.4955, 0.511, 0.9642], ["O", 0.9513, 0.7769, 0.8418], ["O", 0.2181, 0.1942, 0.7172], ["O", 0.015, 0.2929, 0.7332], ["O", 0.5079, 0.3354, 0.7715], ["O", 0.351, 0.6909, 0.6533], ["O", 0.7781, 0.8057, 0.8961], ["O", 0.4378, 0.5511, 0.857], ["Hf", 0.5071, 0.8386, 0.9389], ["O", 0.0121, 0.3427, 0.7994], ["O", 0.3107, 0.4566, 0.7842], ["Hf", 0.1273, 0.8959, 0.8137], ["N", 0.0745, 0.0203, 0.8971], ["O", 0.8243, 0.6723, 0.9621], ["O", 0.0189, 0.5079, 0.6571], ["O", 0.1477, 0.5145, 0.8474], ["N", 0.7332, 0.1432, 0.7103], ["Hf", 0.2669, 0.4761, 0.8857], ["La", 0.0347, 0.516, 0.7096], ["La", 0.8538, 0.3217, 0.9304], ["O", 0.8305, 0.6631, 0.653], ["O", 0.0722, 0.6701, 0.806], ["La", 0.5662, 0.7016, 0.686], ["O", 0.6001, 0.9423, 0.8995], ["O", 0.7268, 0.4507, 0.8927], ["O", 0.1517, 0.3173, 0.9617], ["O", 0.8466, 0.3129, 0.8688], ["O", 0.832, 0.1657, 0.963], ["O", 0.3531, 0.7019, 0.7106], ["Hf", 0.3551, 0.3122, 0.6838], ["O", 0.4591, 0.8212, 0.8504], ["O", 0.6912, 0.8579, 0.6522], ["La", 0.12, 0.221, 0.7679], ["O", 0.0077, 0.7085, 0.9119], ["O", 0.8536, 0.0661, 0.842], ["Hf", 0.1606, 0.1613, 0.939], ["O", 0.6095, 0.7754, 0.7471], ["Hf", 0.9792, 0.2791, 0.8426], ["Hf", 0.3062, 0.8249, 0.6801], ["O", 0.5373, 0.3069, 0.7049], ["Hf", 0.2003, 0.5672, 0.8017], ["La", 0.9512, 0.1356, 0.6867], ["Hf", 0.5746, 0.755, 0.8751], ["Hf", 0.5048, 0.1891, 0.7999], ["O", 0.406, 0.0043, 0.7051], ["Hf", 0.428, 0.9598, 0.876], ["O", 0.6311, 0.1278, 0.7788], ["N", 0.1134, 0.7695, 0.7069], ["Hf", 0.8233, 0.8279, 0.7507], ["O", 0.1489, 0.2815, 0.8613], ["O", 0.4503, 0.4938, 0.7234], ["O", 0.4389, 0.643, 0.9099], ["O", 0.3234, 0.6826, 0.9633], ["O", 0.1728, 0.5761, 0.757], ["N", 0.7494, 0.6269, 0.7739], ["O", 0.1098, 0.5052, 0.9069], ["La", 0.5458, 0.5234, 0.8134], ["O", 0.6968, 0.7819, 0.8374], ["La", 0.2255, 0.9865, 0.7362], ["Hf", 0.9123, 0.9253, 0.8599], ["O", 0.0052, 0.5085, 0.9636], ["Hf", 0.9198, 0.8244, 0.9305], ["La", 0.9764, 0.5942, 0.8671], ["O", 0.5015, 0.9915, 0.9629], ["Hf", 0.8032, 0.2004, 0.7504], ["O", 0.4881, 0.4906, 0.6554], ["O", 0.3048, 0.3141, 0.9044], ["O", 0.4883, 0.9904, 0.6527], ["O", 0.3308, 0.1784, 0.9614], ["O", 0.1581, 0.8385, 0.6517], ["O", 0.1827, 0.3163, 0.6576], ["Hf", 0.5939, 0.1625, 0.683], ["O", 0.6763, 0.3343, 0.9621], ["O", 0.8171, 0.4169, 0.7493], ["N", 0.7304, 0.4237, 0.8214], ["O", 0.4053, 0.7274, 0.7912], ["Hf", 0.2508, 0.1487, 0.8689], ["O", 0.6585, 0.8305, 0.9629], ["Hf", 0.1559, 0.6812, 0.9367], ["O", 0.0016, 0.981, 0.6538], ["O", 0.7619, 0.6631, 0.7134], ["O", 0.6685, 0.3203, 0.6528]]}, "definitions": "The barrier for holes is the channel's valence edge less the insulator's, and that for electrons is the insulator's conduction edge less the channel's. By our own rule, the glass's valence edge passes over one filled level for every 20 anions, which in oxides usually puts it 0.2 to 0.7 eV under the highest, and with nitrogen can put it further. Its conduction edge passes over up to as many empty levels that are spread over fewer than ten atoms.", "run_times": ["r²SCAN and HSE06 on the channel's crystal (8 atoms): 8 s on 16 vCPUs (Intel Xeon).", "melt, quench and vibrations of the glass with PET-MAD, 6 runs (94 atoms): 1,290 to 2,328 s each on 4 vCPUs (AMD EPYC, Intel Xeon).", "r²SCAN relaxation of the glass in the DFT code, 6 runs (94 atoms): 141 to 1,200 s each on 16 vCPUs (AMD EPYC, Intel Xeon).", "levels of the glass in the DFT code, once with HSE06 and twice with dielectric-dependent PBE0, 6 runs (94 atoms): 397 to 1,052 s each on 16 vCPUs (AMD EPYC, Intel Xeon).", "melt and quench of the insulator on the channel with PET-MAD, 10 runs (271 atoms): 1,220 to 4,034 s each on 16 vCPUs (AMD EPYC).", "r²SCAN relaxation of the stack in the DFT code, 10 runs (367 atoms): 271 to 783 s each on 16 vCPUs (AMD EPYC, Intel Xeon)."]}